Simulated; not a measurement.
{"molecule": "Nb(NH2)2", "what": "How diamidoniobium ionises, takes up an electron and breaks into ions, in the gas", "formula": "H4N2Nb", "ligands": {"NH2": "amido"}, "about": "Each species is calculated as one molecule in vacuum, in its lowest form found. Molecules are chosen to fill series, and some have never been made.", "series": ["The ions of M(NH2)2, in the gas", "The ions of NbX2, in the gas", "The ions of Nb(NH2)ₙ, in the gas", "Ions by the loss of NH2 from M(NH2)2, in the gas", "Ions by the loss of X from NbX2, in the gas", "Ions by the loss of NH2 from Nb(NH2)ₙ, in the gas"], "method": {"program": "PySCF 2.15.1, with density fitting. Our own code converges most of its orbitals, by direct minimisation, moves the atoms, and does some of its sums in a faster order.", "structures": "Relaxed in ωB97X-D3(BJ) and def2-TZVP (def2-SVP on C and H past 12 atoms), with core potentials beyond Kr, and with diffuse s and p functions for an anion. Differences of its forces gave the harmonic vibrations. Hirshfeld's charges and spins rest on spherical, spin-restricted Hartree–Fock atoms in their ground configurations, with fractional fillings.", "search": "A neutral's shapes, conformers and spins were searched with the learned potential OrbMol-v2, and then with DFT. Each ion was relaxed in its likely spins, first in def2-SVP, from the neutral's structure, from forms that the potential proposed and, with up to 8 atoms, from stretched and bent ones. It's the lowest form that any start reached, even if its bonds changed. Other isomers weren't searched for, and may lie lower.", "energies": "Differences of single points on those structures, with all electrons and scalar relativity (X2C), in x2c-TZVPPall with diffuse s, p and d functions (on H, x2c-TZVPall with a diffuse s). Each electronic state is the lowest found in ωB97X-D3(BJ), and the other methods start from it. Open shells are unrestricted, and so is a singlet where that was found to lower it. The main method is ωB97M-V, whose VV10 term is added after convergence, and B2GP-PLYP is a double hybrid. Each species has the spin that is lowest in ωB97M-V, unless all three other functionals put another lower. PBE0, and r²SCAN more so, tend to spread a hole or an extra electron too widely, which makes such ions too stable. An anion counts only if it holds its electron, in ωB97M-V and at its own structure, since the energy of one that doesn't depends on the basis.", "CCSD(T)": "On BHandHLYP's determinant of the same state, in x2c-QZVPPall with diffuse s to f functions (on H, x2c-TZVPPall with diffuse s and p). The empty orbitals are cut to the natural ones with fillings over about 10⁻⁴, and MP2 adds the rest. The valence is correlated, with the outer core of groups 1 to 12 and the filled d shell of groups 13 and 14. It isn't extrapolated to a complete basis.", "shared_terms": "Every method's value includes the same spin–orbit shift, from two-component X2C with Boettger's screening, in a split-valence basis, with 30% exact and 70% non-collinear Slater exchange, whose spin part is scaled where a transition metal's spin would otherwise change. In tests that scaling itself lowered a state by up to 0.14 eV (2% of an ionisation energy), and which states had it isn't recorded. The shift can also miss much of a degenerate level's lowering, which matters most in small radicals of heavy metals. Adiabatic values and thresholds are for 0 K, with the same unscaled zero-point energies. Vertical ones have none. An affinity is positive where the anion lies below the neutral.", "neutrals_whose_search_was_refined_in_PBE0-D3(BJ)_in_dft": ["NH2"]}, "checks_against_measurements": ["On 24 measured vertical ionisation energies of transition metals' compounds (d⁰ and d¹⁰ halides and oxides, metallocenes and two carbonyls), ωB97M-V is off by a mean of 0.22 eV (2.3%), which passes the limit of 5% that was set beforehand, as do its trends. It had no case like this one, so this counts as unchecked.", "On 23 measured adiabatic ionisation energies of transition metals' compounds (small oxides, carbonyls, Cp compounds and three monofluorides), ωB97M-V is off by a mean of 0.22 eV (2.9%), which passes the limit of 5% that was set beforehand, as do its trends. It had no case like this one, so this counts as unchecked.", "On 36 measured adiabatic electron affinities of transition metals' compounds (mostly oxides and carbonyls, with only two halides), ωB97M-V is off by a mean of 0.20 eV (9.8%), which passes the limit of 12% that was set beforehand, as do its trends. It had no case like this one, so this counts as unchecked.", "On 14 measured vertical detachment energies (two thirds of them of metal halides' closed-shell anions), ωB97M-V is off by a mean of 0.13 eV (2.7%), but that is too few to judge. It gave no value for 1 more. Its mean signed error is -2.0%, and its largest is 0.22 eV. Its differences between related molecules are 17% off, and 5 of the 5 that are clearly not zero have the right sign. The other methods' mean errors are PBE0-D3(BJ) 11.1% on 14, r²SCAN-D4 15.0% on 14, B2GP-PLYP-D3(BJ) 5.4% on 14, CCSD(T) 1.2% on 14.", "On 16 measured thresholds of dissociative ionisation (of halomethanes, three hydrides and three carbonyls), ωB97M-V is off by a mean of 0.25 eV (2.1%), which passes the limit of 3% that was set beforehand, as do its trends. It had no case like this one, so this counts as unchecked.", "Vertical affinities and the other thresholds have no check of their own."], "check_of_the_search": "120 of these molecules, of up to 25 atoms, were drawn at random and calculated again from other starts, with twice the search. Of 63 main-group ones, 59 kept their ionisation energies and adiabatic affinity within 0.05 eV (about 0.5% of an ionisation energy), and in 1 a value changed by over 0.2 eV or only one search found the ion. Of 57 with a transition metal, 54 kept their ionisation energies and adiabatic affinity within 0.05 eV (about 0.5% of an ionisation energy), and in none a value changed by over 0.2 eV or only one search found the ion.", "check_in_a_second_code": "Psi4 1.11 repeated ωB97M-V's single points for 56 small molecules drawn at random, from its own first guess and with no search for the electronic state. Of 99 adiabatic ionisation energies and affinities, 88 agree within 0.02 eV (about 0.2% of an ionisation energy, or 1% of an affinity), and 9 differ by over 0.1 eV. In 8 of those Psi4's total energies are the higher, as they would be if it stopped in a higher state. The median difference is 0.3 meV. ", "doubts": ["Some of these results are doubtful; see the notes after them."], "ionisation": {"vertical_ionisation_energy": {"eV": {"ωB97M-V": 6.65, "PBE0-D3(BJ)": 6.79, "r²SCAN-D4": 6.73, "B2GP-PLYP-D3(BJ)": 6.74, "CCSD(T)": 6.86}, "agreement": "They agree on its sign, and span 0.21 eV (3% of ωB97M-V's).", "of_which_eV": {"spin–orbit": -0.01}}, "adiabatic_ionisation_energy": {"eV": {"ωB97M-V": 6.33, "PBE0-D3(BJ)": 6.33, "r²SCAN-D4": 6.27, "B2GP-PLYP-D3(BJ)": 6.28, "CCSD(T)": 6.37}, "agreement": "They agree on its sign, and span 0.10 eV (2% of ωB97M-V's).", "of_which_eV": {"zero-point": 0.05, "spin–orbit": 0.0}}, "the_ion's_relaxation_from_the_neutral's_structure_in_ωB97M-V_eV": -0.38, "the_orbital_that_is_emptied_in_ωB97M-V": {"percent_on": {"Nb 5s": 50, "Nb 4d": 42, "beyond the free atoms' filled and partly filled shells": 4}, "rms_radius_Å": 1.7, "without_that_electron_it_is_a": "triplet"}}, "attachment": {"vertical_electron_affinity": {"eV": {"ωB97M-V": 0.36, "PBE0-D3(BJ)": 0.2, "r²SCAN-D4": 0.17, "B2GP-PLYP-D3(BJ)": 0.23, "CCSD(T)": 0.43}, "agreement": "They agree on its sign, and span 0.26 eV (72% of ωB97M-V's).", "of_which_eV": {"spin–orbit": 0.0}}, "adiabatic_electron_affinity": {"eV": {"ωB97M-V": 0.47, "PBE0-D3(BJ)": 0.27, "r²SCAN-D4": 0.23, "B2GP-PLYP-D3(BJ)": 0.34, "CCSD(T)": 0.54}, "agreement": "They agree on its sign, and span 0.31 eV (66% of ωB97M-V's).", "of_which_eV": {"zero-point": 0.05, "spin–orbit": 0.0}}, "anion's_vertical_detachment_energy": {"eV": {"ωB97M-V": 0.46, "PBE0-D3(BJ)": 0.28, "r²SCAN-D4": 0.22, "B2GP-PLYP-D3(BJ)": 0.32, "CCSD(T)": 0.51}, "agreement": "They agree on its sign, and span 0.29 eV (63% of ωB97M-V's).", "of_which_eV": {"spin–orbit": 0.0}}, "the_ion's_relaxation_from_the_neutral's_structure_in_ωB97M-V_eV": -0.06, "the_extra_electron's_orbital_in_the_relaxed_anion_in_ωB97M-V": {"percent_on": {"Nb 5s": 69, "Nb 4d": 20, "beyond the free atoms' filled and partly filled shells": 8}, "rms_radius_Å": 2.8, "without_that_electron_it_is_a": "quartet"}}, "breaking": {"a_threshold_is": "The least energy that an electron has to bring, for two parts at rest in their lowest forms. An ion can appear later than that, since no barrier or rate of breaking is calculated, and attachment happens only at the molecule's resonances, which aren't calculated either. A negative threshold means that the step gives out energy. To break a bond into neutrals or an ion pair, an electron usually has to excite the molecule first, which can take several eV more than the energy given. Only the breaks that are listed were calculated, and another, such as one within a ligand or the loss of H2 or HX, may need less.", "breaks": [{"parts": [{"species": "Nb(NH2)", "name": "amidoniobium", "spins": {"Nb(NH2)": "quintet", "Nb(NH2)⁺": "quartet", "Nb(NH2)⁻": "quartet"}, "in_ωB97M-V_eV": {"adiabatic ionisation energy": 6.45, "adiabatic electron affinity": 0.58}}, {"species": "NH2", "name": "amino radical", "spins": {"NH2": "doublet", "NH2⁺": "triplet", "NH2⁻": "singlet"}, "in_ωB97M-V_eV": {"adiabatic ionisation energy": 11.11, "adiabatic electron affinity": 0.67}}], "thresholds": [{"bond dissociation energy at 0 K": "Nb(NH2)2 → Nb(NH2) + NH2", "eV": {"ωB97M-V": 4.01, "PBE0-D3(BJ)": 3.87, "r²SCAN-D4": 3.81, "B2GP-PLYP-D3(BJ)": 4.07, "CCSD(T)": 4.08}, "agreement": "They agree on its sign, and span 0.27 eV (7% of ωB97M-V's).", "of_which_eV": {"zero-point": -0.14, "spin–orbit": 0.0}}, {"dissociative ionisation": "e⁻ + Nb(NH2)2 → Nb(NH2)⁺ + NH2 + 2 e⁻", "eV": {"ωB97M-V": 10.45, "PBE0-D3(BJ)": 10.51, "r²SCAN-D4": 10.57, "B2GP-PLYP-D3(BJ)": 10.58, "CCSD(T)": 10.7}, "agreement": "They agree on its sign, and span 0.25 eV (2% of ωB97M-V's).", "of_which_eV": {"zero-point": -0.14, "spin–orbit": -0.01}, "dissociation_energy_of_Nb(NH2)2⁺_into_these_in_ωB97M-V_eV": 4.12}, {"dissociative ionisation": "e⁻ + Nb(NH2)2 → Nb(NH2) + NH2⁺ + 2 e⁻", "eV": {"ωB97M-V": 15.12, "PBE0-D3(BJ)": 14.96, "r²SCAN-D4": 14.9, "B2GP-PLYP-D3(BJ)": 15.15, "CCSD(T)": 15.21}, "agreement": "They agree on its sign, and span 0.31 eV (2% of ωB97M-V's).", "of_which_eV": {"zero-point": -0.21, "spin–orbit": 0.0}, "dissociation_energy_of_Nb(NH2)2⁺_into_these_in_ωB97M-V_eV": 8.79}, {"dissociative attachment": "e⁻ + Nb(NH2)2 → Nb(NH2)⁻ + NH2", "eV": {"ωB97M-V": 3.43, "PBE0-D3(BJ)": 3.48, "r²SCAN-D4": 3.45, "B2GP-PLYP-D3(BJ)": 3.56, "CCSD(T)": 3.35}, "agreement": "They agree on its sign, and span 0.21 eV (6% of ωB97M-V's).", "of_which_eV": {"zero-point": -0.17, "spin–orbit": 0.0}, "dissociation_energy_of_Nb(NH2)2⁻_into_these_in_ωB97M-V_eV": 3.89}, {"dissociative attachment": "e⁻ + Nb(NH2)2 → Nb(NH2) + NH2⁻", "eV": {"ωB97M-V": 3.34, "PBE0-D3(BJ)": 3.33, "r²SCAN-D4": 3.28, "B2GP-PLYP-D3(BJ)": 3.43, "CCSD(T)": 3.36}, "agreement": "They agree on its sign, and span 0.15 eV (4% of ωB97M-V's).", "of_which_eV": {"zero-point": -0.16, "spin–orbit": 0.0}, "dissociation_energy_of_Nb(NH2)2⁻_into_these_in_ωB97M-V_eV": 3.8}, {"ion pair": "e⁻ + Nb(NH2)2 → Nb(NH2)⁺ + NH2⁻ + e⁻", "eV": {"ωB97M-V": 9.78, "PBE0-D3(BJ)": 9.97, "r²SCAN-D4": 10.03, "B2GP-PLYP-D3(BJ)": 9.94, "CCSD(T)": 9.98}, "agreement": "They agree on its sign, and span 0.25 eV (3% of ωB97M-V's).", "of_which_eV": {"zero-point": -0.15, "spin–orbit": -0.01}}]}], "notes": ["In ωB97M-V the lowest dissociative ionisation here is e⁻ + Nb(NH2)2 → Nb(NH2)⁺ + NH2 + 2 e⁻, at 10.45 eV. It's the lowest in the other methods too.", "In ωB97M-V the lowest dissociative attachment here is e⁻ + Nb(NH2)2 → Nb(NH2) + NH2⁻, at 3.34 eV. It's the lowest in the other methods too."]}, "structures": [{"species": "Nb(NH2)2", "spin": "quartet", "⟨S²⟩_in_ωB97M-V": 3.76, "spins_relaxed": ["doublet", "quartet"], "electronic_energies_of_other_low_spins_over_this_one_eV": {"doublet": {"ωB97M-V": 0.31, "PBE0-D3(BJ)": 0.41, "r²SCAN-D4": 0.33, "B2GP-PLYP-D3(BJ)": 0.34, "note": "This is a mixture of spins (⟨S²⟩ is 1.37 in ωB97M-V), so the pure doublet's gap may differ much."}}, "starts_relaxed": {"by the learned potential": 66, "by DFT": 12}, "in_ωB97X-D3(BJ)": {"parts": [{"part": "Nb", "count": 1, "Hirshfeld_charge_e": 0.39, "Hirshfeld_spin": 2.91}, {"part": "NH2", "count": 2, "distances_Å": {"Nb–N": 1.988}, "Hirshfeld_charge_e": -0.2, "Hirshfeld_spin": 0.05}], "angles_degrees": {"N–Nb–N": [137]}, "zero_point_energy_eV": 1.313, "harmonic_wavenumbers_cm⁻¹": "134 153 221 418 477 482 497 653 669 1553 1554 3532 3534 3652 3652", "atoms_Å": "Nb 0.000 0.000 0.000; N -1.691 -1.038 -0.117; H -2.073 -1.283 -1.026; H -2.362 -1.295 0.592; N 0.872 1.192 1.331; H 1.879 1.321 1.310; H 0.508 1.638 2.160"}}, {"species": "Nb(NH2)2⁺", "spin": "triplet", "⟨S²⟩_in_ωB97M-V": 2.02, "spins_relaxed": ["singlet", "triplet", "quintet"], "electronic_energies_of_other_low_spins_over_this_one_eV": {"singlet": {"ωB97M-V": 0.25, "PBE0-D3(BJ)": 0.29, "r²SCAN-D4": 0.3, "B2GP-PLYP-D3(BJ)": 0.26, "note": "This is a mixture of spins (⟨S²⟩ is 0.97 in ωB97M-V), so the pure singlet's gap may differ much. It's probably about twice as large."}}, "starts_relaxed": {"by the learned potential": 48, "by DFT": 11}, "in_ωB97X-D3(BJ)": {"parts": [{"part": "Nb", "count": 1, "Hirshfeld_charge_e": 0.98, "Hirshfeld_spin": 1.96}, {"part": "NH2", "count": 2, "distances_Å": {"Nb–N": 1.907}, "Hirshfeld_charge_e": 0.01, "Hirshfeld_spin": 0.02}], "angles_degrees": {"N–Nb–N": [113]}, "zero_point_energy_eV": 1.367, "harmonic_wavenumbers_cm⁻¹": "172 259 284 532 611 665 690 754 762 1562 1570 3495 3502 3596 3598", "atoms_Å": "Nb 0.000 0.000 0.000; N -1.602 -1.000 0.263; H -1.888 -1.781 -0.327; H -2.275 -0.888 1.015; N 0.671 0.787 1.602; H 1.658 0.978 1.773; H 0.135 1.046 2.424"}}, {"species": "Nb(NH2)2⁻", "spin": "triplet", "⟨S²⟩_in_ωB97M-V": 2.09, "spins_relaxed": ["singlet", "triplet", "quintet"], "electronic_energies_of_other_low_spins_over_this_one_eV": {"quintet": {"ωB97M-V": 0.32, "PBE0-D3(BJ)": 0.05, "r²SCAN-D4": 0.0, "B2GP-PLYP-D3(BJ)": 0.21}, "singlet": {"ωB97M-V": 0.38, "PBE0-D3(BJ)": 0.29, "r²SCAN-D4": 0.13, "B2GP-PLYP-D3(BJ)": 0.16, "note": "This is a mixture of spins (⟨S²⟩ is 0.99 in ωB97M-V), so the pure singlet's gap may differ much. It's probably about twice as large."}}, "starts_relaxed": {"by the learned potential": 66, "by DFT": 16}, "in_ωB97X-D3(BJ)": {"parts": [{"part": "Nb", "count": 1, "Hirshfeld_charge_e": -0.32, "Hirshfeld_spin": 1.99}, {"part": "NH2", "count": 2, "distances_Å": {"Nb–N": 2.014}, "Hirshfeld_charge_e": -0.34, "Hirshfeld_spin": 0.0}], "angles_degrees": {"N–Nb–N": [146]}, "zero_point_energy_eV": 1.262, "harmonic_wavenumbers_cm⁻¹": "104 129 186 306 328 342 399 608 637 1530 1530 3456 3462 3672 3673", "atoms_Å": "Nb 0.000 0.000 0.000; N -1.656 -1.112 -0.280; H -1.822 -1.311 -1.268; H -2.447 -1.428 0.256; N 1.011 1.215 1.247; H 1.998 1.291 0.992; H 0.865 1.680 2.128"}}], "notes_on_the_results": {"doubts": ["In the reference determinant of CCSD(T), Nb(NH2)2⁻ is a mixture of spins (⟨S²⟩ is 2.28, against 2.00 for a pure triplet), which makes CCSD(T) and B2GP-PLYP-D3(BJ) less sure.", "In the reference determinant of B2GP-PLYP-D3(BJ), Nb(NH2)⁻ is a mixture of spins (⟨S²⟩ is 4.11, against 3.75 for a pure quartet), which makes B2GP-PLYP-D3(BJ) less sure.", "In the reference determinant of CCSD(T), Nb(NH2)2⁻ at the neutral's structure is a mixture of spins (⟨S²⟩ is 2.34, against 2.00 for a pure triplet), which makes CCSD(T) and B2GP-PLYP-D3(BJ) less sure."]}, "run_times": ["search over shapes, conformers and spins, with the learned potential OrbMol-v2, 2 runs (4 to 7 atoms): 20 to 31 s each on 4 vCPUs (AMD EPYC).", "ωB97X-D3(BJ) relaxations of a neutral species, with its vibrations, and its single points in four functionals and with spin–orbit coupling, and its ions at that structure, its Hartree–Fock orbitals and its dipole in small fields, in PySCF, 3 runs (3 to 7 atoms): 36 to 848 s each on 4 vCPUs (AMD EPYC).", "CCSD(T) in a quadruple-zeta basis, in PySCF, 6 runs (7 atoms): 239 to 603 s each on 8 vCPUs (AMD EPYC, Intel Xeon).", "search over the ions' shapes, conformers and spins, with the learned potential OrbMol-v2, 3 runs (3 to 7 atoms): 16 to 58 s each on 4 vCPUs (AMD EPYC).", "ωB97X-D3(BJ) relaxations of a cation, with its vibrations, and its single points in four functionals and with spin–orbit coupling, in PySCF, 3 runs (3 to 7 atoms): 22 to 442 s each on 4 vCPUs (AMD EPYC).", "ωB97X-D3(BJ) relaxations of an anion, with its vibrations, and its single points in four functionals and with spin–orbit coupling, in PySCF, 3 runs (3 to 7 atoms): 26 to 1,099 s each on 4 vCPUs (AMD EPYC).", "CCSD(T) in a quadruple-zeta basis, in PySCF, 6 runs (3 to 4 atoms): 9 to 229 s each on 4 vCPUs (AMD EPYC)."]}